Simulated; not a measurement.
{"fragment": "CoH(PF3)2", "formula": "CoP2HF6", "face": "CoAl(110)", "about": "Part of a network of reactions for the thermal atomic layer deposition of CoAl on itself. The slab was cut from the crystal at rev-vdW-DF2's lattice (a = 2.839 Å), and is 6.2 Å thick, with its lowest 50% of atoms held and Al and Co outermost. It's the face that NiAl and RhAl have lowest in rev-vdW-DF2, and its surface energy is 5% above that of CoAl's own lowest, (210), at the middle of the film's range of chemical potentials. In rev-vdW-DF2's tests of this slab with Cl, CO and an adatom, a finer k-mesh than the energies' moved an energy of adsorption by up to 0.02 eV (0.8%), a wider cell (where the site was the same) by 0.006 eV (0.3%), and more held layers by 0.04 eV (1.9%), where the percentages are of those energies' mean size. The clean slab has no moment in rev-vdW-DF2, but r²SCAN+rVV10 has a magnetic state that is 41 meV an atom lower, which isn't used.", "method": "Plane-wave PAW DFT. rev-vdW-DF2 made the structures and vibrations, from starts that learned potentials proposed, and r²SCAN+rVV10, optB88-vdW and RPBE are single points on those structures. optB88-vdW is close kin to rev-vdW-DF2, so their agreement shows little, and RPBE has no dispersion, so it binds large fragments too weakly. A star marks what is adsorbed. Each fragment is alone in its cell on a clean face, where a film that grows is crowded and rough. Energies are electronic, with no zero-point energy unless they say so. The slab is Al32Co32, with its lowest 32 atoms held, in a cell of 0.91 nm² by 25 Å, with a dipole correction. Its k-mesh is 2×2 shifted for structures and 3×3 shifted for energies, which are extrapolated from a Gaussian smearing of 0.2 eV. Each energy had a search for lower electronic states. rev-vdW-DF2's also tested for a magnet, and the other methods have spin only where it found one. Free molecules and solids were relaxed in rev-vdW-DF2 too, in cells and meshes of their own, and each method has one cutoff for them and the slab. Atoms count as bonded within 1.22 times the sum of their covalent radii plus 0.1 Å, and hollows of different stacking aren't told apart. Wavenumbers are with the slab held still, so by the reduced mass the stretch of a bond to one of its atoms is too low, by up to about half where that atom is much the lighter.", "search": "The learned potential PET-MAD relaxed 112 starts, which were made by docking it at random sites. It then tried 96 changes to the lowest. Another learned potential relaxed 144 more starts. DFT relaxed 5 of the proposed structures.", "known_errors": ["Against 9 binding energies of H, O and small molecules on Ru, Rh and Ir, derived from measurements, the mean absolute error was 0.33 eV (29% of the mean size) in rev-vdW-DF2, 0.49 (43%) in r²SCAN+rVV10, 0.33 (29%) in optB88-vdW and 0.29 (25%) in RPBE. In rev-vdW-DF2, all of them were too strong. RPBE's error is mostly that of NH₃ and two alkanes, which it binds too weakly or not at all. In rev-vdW-DF2, 7 differences between them of over 0.2 eV (0.61 on average) were 25% off, and 100% had the right sign. So rev-vdW-DF2 missed our pass mark (0.2 eV and 25%, with differences under 50% off and 85% right in sign). Trends between faces are barely tested. No measured case had a halogen, a precursor or a large ligand, or was on Mo or a compound.", "In all 26 whole reactions that were checked against tabulated enthalpies (of metal halides, carbonyls and RuO₄), all four methods put the way from the gaseous precursor to the film too far uphill, by a mean 1.6 to 1.9 eV a molecule (47% to 57% of the mean size). Their spread doesn't show this error, and how it's shared among the steps is unknown.", "A random 75 early fragments were searched again, about three times as hard and from another seed. In rev-vdW-DF2 that found a state over 0.1 eV lower (3% of a mean formation energy) in 6 of them, by at most 0.8 eV. The larger ones among them had had about 50 to 65 starts on PET-MAD, where later ones have 112."], "first_starts_that_became_something_else_on_PET-MAD": {"CoH(PF2)(PF3)* + F*": 28, "CoH(PF)(PF3)* + 2 F*": 7, "CoH(PF2)2* + 2 F*": 6, "CoH(PF2)F(PF3)*": 4, "others": 10}, "formation_energy_eV": {"reaction": "Co(solid) + 6 HF(g) + 2 PH3(g) → CoH(PF3)2* + 5.5 H2(g)", "rev-vdW-DF2": -5.14, "r²SCAN+rVV10": -5.48, "optB88-vdW": -5.42, "RPBE": -3.26, "range": "2.22 eV, 46% of their mean size (0.34 eV without RPBE)", "signs": "agree"}, "in_rev-vdW-DF2": {"bonded": "Co to 2 Al and 2 Co; H to 1 Co", "bonds_to_the_slab_Å": {"Co1–Co(s)": [2.41, 2.42], "Co1–Al(s)": [2.5, 2.85], "H10–Co(s)": [1.6]}, "own_bonds_Å": {"Co1–P3": 2.05, "F2–P3": 1.59, "P3–F4": 1.59, "P3–F5": 1.59, "Co1–P7": 2.06, "F6–P7": 1.58, "P7–F8": 1.58, "P7–F9": 1.59, "Co1–H10": 1.66}, "bader_charge_e": -0.64, "bader_charges_e": {"Co1": -0.21, "F2": -0.82, "P3": 2.27, "F4": -0.82, "F5": -0.79, "F6": -0.79, "P7": 2.35, "F8": -0.79, "F9": -0.81}, "work_function_eV": {"clean": 5.0, "with_it": 5.51}, "d_band_centre_of_the_bonded_atoms_when_clean_eV": -0.72, "largest_move_of_a_slab_atom_Å": 0.09, "wavenumbers_cm-1": "24 27 38 39 47 75 78 98 122 182 190 214 245 310 328 335 349 364 381 433 494 505 766 779 783 787 825 848 1102 1430", "poses_and_their_eV_above_it_on_the_structures_mesh": [["Co to 2 Al and 2 Co; H to 1 Co", 0.0], ["Co to 2 Al and 1 Co; H to 1 Co", 0.2], ["Co to 2 Al and 1 Co; H to 1 Al and 1 Co", 0.21]], "structure_Å": "Co1 0.00 0.00 1.79; F2 2.75 1.32 2.81; P3 1.15 1.30 2.87; F4 0.91 2.87 2.88; F5 1.09 1.13 4.45; F6 -1.94 0.78 4.15; P7 -1.32 -0.41 3.32; F8 -0.86 -1.31 4.53; F9 -2.67 -1.17 3.00; H10 -0.39 -1.57 1.39; Al(s) -1.48 1.06 0.07; Al(s) 1.85 -1.29 0.04; Co(s) -0.63 -1.29 -0.16; Co(s) 1.01 1.02 -0.14"}, "doubts": ["Some of these results are doubtful; see the notes after them."], "notes_on_the_results": {"doubts": ["In DFT 1 of its 5 starts didn't stay whole, and the lowest of those became CoH(PF2)(PF3)* + F*, so this minimum may be a high and short-lived one, whose energy is no guide to how strongly the face binds it."]}, "run_times": ["a search for a fragment's poses with the learned potential PET-MAD (74 atoms): 892 s on 16 vCPUs (Intel Xeon).", "relaxations with a learned potential, and not DFT (74 atoms): 40 s on one shared H100.", "rev-vdW-DF2 relaxation of a slab, 6 runs (64 to 74 atoms): 17 to 854 s each on 16 vCPUs (AMD EPYC, Intel Xeon).", "rev-vdW-DF2 single point on a slab, with a search for lower electronic states, 3 runs (64 to 74 atoms): 11 to 990 s each on 16 vCPUs (AMD EPYC, Intel Xeon).", "r²SCAN+rVV10 single point on a slab, with a search for lower electronic states, 2 runs (64 to 74 atoms): 66 to 80 s each on 16 vCPUs (AMD EPYC).", "optB88-vdW single point on a slab, with a search for lower electronic states, 2 runs (64 to 74 atoms): 23 to 35 s each on 16 vCPUs (AMD EPYC).", "RPBE single point on a slab, with a search for lower electronic states, 2 runs (64 to 74 atoms): 18 to 20 s each on 16 vCPUs (AMD EPYC).", "rev-vdW-DF2 force constants of an adsorbate by finite differences in the DFT code, 2 runs (74 atoms): 620 to 940 s each on 16 vCPUs (Intel Xeon)."]}